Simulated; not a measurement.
{"formula": "Rb2PtCl4F2", "space_group": "I4/mmm", "property": "spin–orbit splittings at the band edges", "method": {"name": "r²SCAN with spin–orbit coupling", "program": "dft", "known_error": "In our tests on 11 semiconductors with no atom heavier than tellurium, r²SCAN's split-off energies were typically 5% under the measured ones (in Carrier and Wei, arXiv:cond-mat/0403409), while its gaps are usually too narrow, and its spin splittings have had only one test against measurement (Sakano et al., arXiv:1205.3005)."}, "notes": ["The bands, and so the gap, were made self-consistent with spin–orbit coupling, with no atom moved.", "The crystal has an inversion, which with time reversal keeps every level twofold, so no band's spins are split.", "Coordinates of k are in the reciprocal axes of the conventional cell.", "The remaining notes are on the crystal's structure and ground state.", "In our tests on compounds of Rh, Ir, Pd, Pt or Au with oxygen or a halogen, the gap in r²SCAN+rVV10 was typically 30 to 50% narrower than HSE06's, which may itself be too wide.", "With spin–orbit coupling a gap in r²SCAN+rVV10 is usually too narrow, so it needn't be nearer the real one than the gap without."], "caution": "Some of these results are doubtful; see the notes after them.", "values": {"r²SCAN_gap_without_the_coupling_eV": 2.11, "r²SCAN_gap_with_the_coupling_eV": 1.95, "valence_top_at": "zone-boundary point k = (0.5, 0.5, 0)", "conduction_bottom_at": "zone-boundary point k = (0.5, 0.5, 0)", "valence_spin_splitting_meV": 0, "valence_spin_splitting_coefficient_α_eV_Å": 0, "conduction_spin_splitting_meV": 0, "conduction_spin_splitting_coefficient_α_eV_Å": 0}, "structure": {"cell": {"a": 6.733, "c": 9.53}, "sites": [["Rb", "4d", 0, 0.5, 0.25], ["Pt", "2a", 0, 0, 0], ["Cl", "8h", 0.2434, 0.2434, 0], ["F", "4e", 0, 0, 0.2061]], "relaxed_in": "r²SCAN+rVV10", "starting_structure": "a calculated one, made by putting other elements into a structure from the Materials Project or the Crystallography Open Database and relaxing it with the learned potential PET-OMat"}, "ground_state": {"method": "r²SCAN+rVV10", "program": "dft", "energy_above_hull_meV_per_atom": 43, "magnetic_order": "none"}, "notes_on_the_results": {"notes": ["Without the coupling, the valence edge at the zone-boundary point k = (0.5, 0.5, 0) has three levels within 456 meV. With it, the second pair of levels there lies 462 meV lower than the first, and the third 794 meV lower. The closest fit to one threefold level has a split-off energy of 544 meV, with the reverse of the coupling's sign in p orbitals. That doesn't count as a value, since levels so far apart may be unrelated, and fit by chance.", "Without the coupling, the conduction edge isn't a threefold level that lies clear of the other bands, so it gets no split-off energy."]}, "run_times": {"this_property": ["r²SCAN single point, 2 runs (9 atoms): 12 s (75 k-points) and 16 s (200 k-points) on 4 vCPUs (Intel Xeon).", "r²SCAN single point with band energies, 2 runs (9 atoms, 75 k-points): 9 s (bands at 4 k-points) and 12 s (bands at 35 k-points) on 4 vCPUs (Intel Xeon).", "r²SCAN+SOC single point with band energies (9 atoms, 75 k-points, with a search for the band edges over many further k-points): 20 s on 16 vCPUs (Intel Xeon).", "Together these used 8.6 vCPU-minutes."]}}